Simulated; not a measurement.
{"formula": "Cu10Sn3", "space_group": "P6_3/m", "property": "Mössbauer parameters", "of": {"nucleus": "119Sn"}, "method": {"name": "r²SCAN", "program": "dft", "known_error": "In our tests its isomer shifts missed 27 measured ones by 0.12 mm/s on average, and its splittings were typically a quarter off, and too large for tin(II)."}, "notes": ["The parameters are for atoms at rest. Velocities are for the γ ray of 23.87 keV. The splitting has the sign of eQVzz, for the excited level's tabulated quadrupole moment Q of −132 mb (Stone, IAEA, INDC(NDS)-0833, 2021).", "The isomer shift is against CaSnO₃ or SnO₂, from the density at the nucleus by a straight line that is fitted to the measured shifts of 27 sites. How well it ranks similar crystals hasn't been tested.", "Spin–orbit coupling is left out, which can move the gradients at and beside Sn. In our tests it moved some heavy elements' by next to nothing, and Bi's in Bi₂Se₃ by over half.", "The remaining notes are on the crystal's structure and ground state.", "A measured crystal that otherwise matches it is reported with a distortion to a lower symmetry, which the calculated one lacks.", "r²SCAN puts grey tin, the reference for Sn, about 0.1 eV per atom too far below white tin, the metal (against the real difference in Mehl et al., arXiv:2010.07168). So a metal's formation energy can be about 0.1 eV too high for each Sn atom, as our fit to measured intermetallics also finds, with a wide scatter. That changes its energy above the hull only where elemental Sn is a competing phase."], "values": {"sites": {"Sn": {"isomer_shift_mm_per_s": 1.53, "quadrupole_splitting_mm_per_s": -0.72, "Vzz_1e21_V_per_m2": 8.64, "asymmetry": 0.03, "Vzz_axis": "at right angles to c"}}}, "structure": {"cell": {"a": 7.275, "c": 7.867}, "sites": [["Cu", "2b", 0, 0, 0], ["Cu", "2c", "1/3", "2/3", 0.25], ["Cu", "4f", "1/3", "2/3", 0.5768], ["Cu", "12i", 0.0277, 0.3571, 0.0837], ["Sn", "6h", 0.3173, 0.2948, 0.25]], "relaxed_in": "r²SCAN", "starting_structure": "a measured one from the Crystallography Open Database"}, "ground_state": {"method": "r²SCAN", "program": "dft", "energy_above_hull_meV_per_atom": 31, "magnetic_order": "none"}, "notes_on_the_results": {"notes": ["By Löwdin's projections, Sn's valence shell holds 1.52 s and 3.47 p electrons, of which the p orbital along the axis of Vzz holds 1.09 electrons, and the two across it 1.19 each on average. These counts move charge from anions to cations, so they compare only between sites with like neighbours, and to about 0.03 electron. In our tests an imbalance of under 0.2 electron followed the gradient poorly. In a few test crystals an s electron was worth about +3.6 mm/s of shift, and a p electron −0.4.", "The remaining notes are on the crystal's structure and ground state.", "The crystal's relaxation began in space group P6_3 with 26 atoms in the primitive cell, and ended within 0.03 Å of the higher symmetry of space group P6_3/m."]}, "run_times": {"this_property": ["r²SCAN single point with electric field gradients, 2 runs (26 atoms): 25 s (6×6×6 k-mesh) and 28 s (7×7×7 k-mesh) on 16 vCPUs (AMD EPYC).", "r²SCAN single point (26 atoms, 7×7×7 k-mesh): 41 s on 16 vCPUs (AMD EPYC).", "Together these used 25 vCPU-minutes."]}}